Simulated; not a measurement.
{"formula": "Hf2O(PO4)2", "space_group": "Cmce", "property": "Seebeck coefficient against doping and temperature", "of": {"carriers": "electrons"}, "method": {"name": "Boltzmann equation at a constant relaxation time, on r²SCAN's bands with spin–orbit coupling", "program": "The DFT code and BoltzTraP2 26.3.1", "known_error": "In our only tests with gaps over 1 eV in r²SCAN, on three oxides and TiCoSb, whose gaps reach 2.2 eV, it fell short of all 14 measured coefficients, typically by a third. Our checks add no k-points between the lines that a note describes, so a value can occasionally be off by several times what they show, above all where many bands cross near an edge, as in a supercell."}, "notes": ["Each mass is that of one parabolic band with as many electrons and the same conductivity or Seebeck coefficient.", "While one sign of carrier conducts, the coefficient depends on how the relaxation time changes with energy, and not on its length. The second set of values has scattering in proportion to the density of states, which in doped crystals missed measurements by more, nearly always falling short, and sometimes had the wrong sign.", "The highest power factor is sought among the dopings of 10¹⁷ to 10²¹ per cm³ that give the coefficient the carriers' own sign, and leave the Fermi level within 0.5 eV of the gap.", "Doping only moves the Fermi level in the static crystal's bands, which is crude at 10²¹ per cm³. Phonon drag and polarons are left out, and whether the crystal can be so doped or so heated isn't calculated.", "The remaining notes are on the crystal's structure and ground state.", "The gap in r²SCAN is typically 20 to 30% too narrow, by our tests."], "caution": "Some of these results are doubtful; see the notes after them.", "structure": {"cell": {"a": 6.61, "b": 8.661, "c": 11.864}, "sites": [["Hf", "8f", 0, 0.2059, 0.0621], ["P", "8f", 0, 0.1066, 0.3527], ["O", "4a", 0, 0, 0], ["O", "8f", 0, 0.0639, 0.6229], ["O", "8f", 0, 0.1383, 0.228], ["O", "16g", 0.1761, 0.1913, 0.415]], "relaxed_in": "r²SCAN", "starting_structure": "a calculated one from the Materials Cloud three-dimensional crystals database, as copied in the data set Massive Atomic Diversity"}, "values": {"net_doping_per_cm3": [1e+18, 1e+19, 1e+20, 1e+21], "seebeck_coefficient_microvolt_per_K": {"300 K": [-691, -492, -295, -104], "600 K": [-744, -546, -347, -147], "900 K": [-767, -568, -370, -168]}, "seebeck_coefficient_with_scattering_by_density_of_states_microvolt_per_K": {"300 K": [-661, -463, -269, -86], "600 K": [-720, -521, -323, -122], "900 K": [-745, -547, -348, -145]}, "seebeck_coefficient_by_axis_microvolt_per_K": {"a": {"300 K": [-691, -493, -295, -106], "600 K": [-748, -550, -352, -153], "900 K": [-772, -574, -375, -173]}, "b": {"300 K": [-691, -493, -295, -101], "600 K": [-739, -541, -342, -140], "900 K": [-761, -562, -363, -160]}, "c": {"300 K": [-609, -412, -222, -118], "600 K": [-787, -589, -396, -239], "900 K": [-861, -663, -466, -276]}}, "conductivity_over_relaxation_time_1e18_per_ohm_m_s": {"300 K": [0.015, 0.15, 1.5, 14], "600 K": [0.012, 0.12, 1.2, 11], "900 K": [0.0096, 0.096, 0.95, 8.5]}, "conductivity_over_relaxation_time_by_axis_1e18_per_ohm_m_s": {"a": {"300 K": [0.02, 0.2, 2.0, 19], "600 K": [0.017, 0.17, 1.7, 16], "900 K": [0.014, 0.14, 1.4, 12]}, "b": {"300 K": [0.024, 0.24, 2.4, 22], "600 K": [0.02, 0.2, 1.9, 17], "900 K": [0.015, 0.15, 1.5, 13]}, "c": {"300 K": [0.00028, 0.0028, 0.024, 0.14], "600 K": [0.00019, 0.0019, 0.019, 0.18], "900 K": [0.00021, 0.0021, 0.021, 0.22]}}, "fermi_level_above_the_conduction_band_bottom_eV": {"300 K": [-0.14, -0.08, -0.02, 0.07], "600 K": [-0.34, -0.22, -0.1, 0.04], "900 K": [-0.56, -0.38, -0.2, 0.0]}, "conductivity_mass_in_electron_masses": {"300 K": [1.9, 1.9, 1.9, 2.0], "600 K": [2.3, 2.3, 2.3, 2.5], "900 K": [2.9, 2.9, 3.0, 3.3]}, "seebeck_mass_in_electron_masses": {"300 K": [4.6, 4.6, 4.5, 3.8], "600 K": [3.5, 3.5, 3.4, 3.0], "900 K": [2.8, 2.8, 2.7, 2.4]}, "highest_power_factor_over_relaxation_time_1e10_W_per_m_K2_s": {"300 K": 18, "600 K": 26, "900 K": 25}, "doping_at_that_power_factor_per_cm3": {"300 K": 4e+20, "600 K": 6e+20, "900 K": 7e+20}, "seebeck_coefficient_at_that_power_factor_microvolt_per_K": {"300 K": -172, "600 K": -187, "900 K": -195}, "gap_of_these_bands_eV": 5.52}, "ground_state": {"method": "r²SCAN", "program": "dft", "energy_above_hull_meV_per_atom": 5, "magnetic_order": "none"}, "notes_on_the_results": {"notes": ["The bands have a gap of 5.52 eV, against a gap of 5.55 eV without spin–orbit coupling.", "Within 0.3 eV of their bottom, the conduction bands have minima at the zone-boundary point k = (0.5, 0.5, 0.5) (2 valleys), at the zone-boundary point k = (0.5, 0.5, 0) (2 valleys, 0.02 eV higher) and at the zone-boundary point k = (0, 1, 0) (one valley, 0.22 eV higher). Here k is in the reciprocal axes of the conventional cell. Valleys with a barrier of under 15 meV between them count as one. Where two bands cross, the interpolation can make the crossing look like a valley.", "The sums count the calculated bands' states within 1.2 eV of the band edges, with BoltzTraP2's limit on the Fermi function's argument (fd._FD_XMAX) set to 60. For the second set, our script finds the mean squared velocity at each energy in bins of 0.005 meV, on up to eight randomly shifted k-meshes.", "BoltzTraP2 interpolated the bands from 280 k-points that symmetry leaves distinct, and misses further points near the edges by about 1 meV. The crystal's lattice planes lie up to 11.9 Å apart, so each k-point near a band edge was put on a line of 12 across the zone, at right angles to those planes. As a check, the sums were repeated with lines of half as many, and with a Fourier series that is smoother from one line to the next, each time with other random shifts. That changes the given tables of Seebeck coefficients and conductivities by 5% or less, with a coefficient's size taken as at least 86 μV/K and at most 500.", "The values without an axis are for grains of all orientations side by side. It can conduct under 5% as well along c as it does at best, so the coefficient there is of little use.", "The remaining notes are on the crystal's structure and ground state.", "The crystal lies 5 meV per atom above another structure of this formula, one from the Materials Project in space group C2/m."]}, "run_times": {"this_property": ["r²SCAN+SOC single point with band energies, 2 runs (26 atoms, 30 k-points): 32 s (bands at 32 k-points) and 78 s (bands at 100 k-points) on 16 vCPUs (AMD EPYC).", "r²SCAN+SOC single point with band energies, 2 runs (26 atoms, 30 k-points, bands at 97 k-points): 3.1 to 8.8 min each on 16 vCPUs (Intel Xeon).", "BoltzTraP2, band interpolation and Boltzmann transport, 3 runs (26 atoms, 20 bands): from 17 s to 22 s (both of those: 280 irreducible k-points) on 4 vCPUs (AMD EPYC), summing to 59 s.", "BoltzTraP2, band interpolation and search for valleys (26 atoms, 20 bands, 92 irreducible k-points): 1 s on 4 vCPUs (AMD EPYC).", "Together these used 3.7 vCPU-hours."]}}